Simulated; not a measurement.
{"formula": "Sr3SnRuO7", "space_group": "I4mm", "property": "band gap", "method": {"name": "HSE06, without phonons or spin–orbit coupling", "program": "dft", "known_error": "In our tests HSE06 and r²SCAN disagreed on which magnets are half-metals, as on Co₂MnSi and Co₂FeSi, and we have no test of one spin's gap against measurement."}, "notes": ["HSE06 exaggerates a metal's splitting of the spins, and can make a half-metal of one that really has no such gap, or no moments.", "The calculation keeps the crystal's symmetry, so it could miss a gap that needs orbitals or charges to order, or atoms to pair.", "Spin–orbit coupling, which is left out, can open a gap in a partly filled 4d or 5d shell.", "The remaining notes are on the crystal's structure and ground state.", "Without a U, r²SCAN can turn an insulating oxide or halide with moments into a metal.", "The magnetic orders were compared without spin–orbit coupling, which is strong on Ru, and can change which is lowest.", "r²SCAN can give a metal moments that are too large, or that the real one lacks, and can choose the wrong order."], "caution": "Some of these results are doubtful; see the notes after them.", "values": {"band_gap_eV": 0.0, "gap_of_one_spin_eV": 1.46}, "structure": {"cell": {"a": 3.982, "c": 20.671}, "sites": [["Sr", "2a", 0, 0, 0], ["Sr", "2a", 0, 0, 0.1806], ["Sr", "2a", 0, 0, 0.3709], ["Sn", "2a", 0, 0, 0.7823], ["Ru", "2a", 0, 0, 0.5844], ["O", "2a", 0, 0, 0.4879], ["O", "2a", 0, 0, 0.6823], ["O", "2a", 0, 0, 0.8823], ["O", "4b", 0, 0.5, 0.086], ["O", "4b", 0, 0.5, 0.2804]], "relaxed_in": "r²SCAN", "starting_structure": "a calculated one, made by putting other elements into a structure from the Materials Project or the Crystallography Open Database and relaxing it with the learned potential PET-OMat"}, "ground_state": {"method": "r²SCAN", "program": "dft", "energy_above_hull_meV_per_atom": 32, "band_gap_eV": 0.0, "band_gap_with_spin_orbit_eV": 0.0, "magnetic_order": "ferromagnetic", "kind_of_order_is_decided_in_this_method": false}, "notes_on_the_results": {"notes": ["It is a half-metal in HSE06: the majority spin has a gap of 1.46 eV, with the Fermi level about 1.3 eV above the gap's lower edge.", "HSE06's state is the lower of two that were found with the d or f orbitals filled differently, by 4 meV per atom.", "In r²SCAN it isn't a half-metal.", "The remaining notes are on the crystal's structure and ground state.", "The magnetic order is undecided, since the lowest states are too close to rank with confidence."]}, "run_times": {"this_property": ["HSE06 single point with band energies (12 atoms, 147 k-points, bands at 6 k-points, spin-polarised): 5.4 min on 16 vCPUs (AMD EPYC).", "PBEsol+U single point, 2 runs (12 atoms, 25 k-points, spin-polarised): 8 to 11 s each on 4 vCPUs (AMD EPYC).", "PBEsol+U search for the lowest filling of the orbitals (12 atoms, 25 k-points, spin-polarised, light settings): 3.3 min on 4 vCPUs (AMD EPYC).", "PBEsol+U single point, 2 runs (12 atoms, 25 k-points, spin-polarised): 9 to 16 s each on 4 vCPUs (AMD EPYC).", "HSE06 single point with band energies (12 atoms, 147 k-points, bands at 6 k-points, spin-polarised): 99 s on 16 vCPUs (AMD EPYC).", "Together these used 2.2 vCPU-hours."]}}